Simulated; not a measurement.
{"formula": "Ba8In8O19", "space_group": "Cm", "property": "Bader charges", "method": {"name": "r²SCAN, with Bader's analysis of the density", "program": "our DFT code", "known_error": "In our tests on over 100 crystals, our DFT code's and VASP's mean charges of an element differed by 0.01 e in the median, and by about 0.3 e at most, in perchlorates, where our DFT code's match a calculation with all the electrons."}, "notes": ["Sites are numbered by element in the order of the structure's list, and are given only where an element's atoms differ by 0.05 e or more.", "A Bader charge is not an oxidation state: in a salt it's usually smaller, and in an alloy it also counts how the atoms share the space.", "Our own script averages the atoms' charges, and gives any maximum of the density on a bond between two like atoms of a non-metal or metalloid to those atoms.", "The remaining notes are on the crystal's structure and ground state.", "The gap of an oxide of Zn, Cd, In or tetravalent Sn in r²SCAN is often half the real one."], "values": {"mean_charges_e": {"Ba": 1.55, "In": 1.69, "O": -1.36}, "charges_of_unlike_sites_e": {"Ba1": 1.57, "Ba2": 1.55, "Ba3": 1.57, "Ba4": 1.51, "In1": 1.75, "In2": 1.75, "In3": 1.17, "In4": 1.16, "In5": 1.92, "In6": 1.92}, "mean_basin_volumes_Å3": {"Ba": 24.0, "In": 15.2, "O": 15.5}}, "structure": {"cell": {"a": 8.632, "b": 16.593, "c": 8.498, "beta": 91.66}, "sites": [["Ba", "4b", 0, 0.1372, 0], ["Ba", "4b", -0.0008, 0.36, 0.5024], ["Ba", "4b", 0.0183, 0.3614, 0.9884], ["Ba", "4b", 0.0235, 0.1454, 0.4871], ["In", "2a", 0.2398, 0, 0.7801], ["In", "2a", 0.3007, 0, 0.2261], ["In", "2a", 0.7503, 0, 0.3308], ["In", "2a", 0.8013, 0, 0.6852], ["In", "4b", 0.2585, 0.2526, 0.2419], ["In", "4b", 0.2576, 0.2527, 0.7441], ["O", "2a", 0.0053, 0, 0.8278], ["O", "2a", 0.365, 0, 0.9926], ["O", "2a", 0.5077, 0, 0.3554], ["O", "4b", 0.0074, 0.2412, 0.7469], ["O", "4b", 0.008, 0.2595, 0.2471], ["O", "4b", 0.2162, 0.1133, 0.2605], ["O", "4b", 0.2198, 0.3883, 0.7602], ["O", "4b", 0.2604, 0.2583, 0.4926], ["O", "4b", 0.2619, 0.243, 0.9933], ["O", "4b", 0.275, 0.1144, 0.702], ["O", "4b", 0.2832, 0.39, 0.2181]], "relaxed_in": "r²SCAN", "starting_structure": "a calculated one from the Materials Project"}, "ground_state": {"method": "r²SCAN", "program": "our DFT code", "energy_above_hull_meV_per_atom": 15, "magnetic_order": "none"}, "run_times": {"this_property": ["Our DFT code, r²SCAN single point with Bader charges (35 atoms, 81 k-points): 40 s on 16 vCPUs (AMD EPYC)."]}}